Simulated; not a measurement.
{"film": "amorphous In–Ga–Zn oxide (In:Ga:Zn = 5:1:6)", "defect": "one added H", "series": "Added H atoms in amorphous In–Ga–Zn oxide (In:Ga:Zn = 5:1:6), from site to site", "method": "Plane-wave PAW DFT in our DFT code, at the one k-point (¼, ¼, ¼) and at the film's own fixed lattice. r²SCAN found the structures, with the middle of a smooth cutoff at 330 eV in the searches and then at 540 eV. HSE06, DD-PBE0 and HISS are single points at those structures, at 510 eV. DD-PBE0 has 1/ε∞ = 0.256 of exact exchange, by the film's calculated ε∞, and HISS is a double range-separated hybrid. An even number of electrons was relaxed without spin, and then tested for a lower magnetic state in r²SCAN, but in the hybrids only at saddles with a narrow gap. \"HSE06, relaxed\" is no single point, but has each structure converged again in HSE06. At each charge DFT relaxed starting structures about the site, and for a full shell that stayed there a learned potential proposed more. The lowest form at the site was taken, which needn't be the lowest in the cell. Where hops were searched, it then settled, step by step, into any lower minimum that it reaches with its electrons kept, either over less than 0.2 eV or, if that minimum is no hop away, by a way no higher than its lowest hop. Values are for the settled form unless they say otherwise. H was searched throughout one sphere, of radius 3.5 Å about an O, so its forms lie at different places. At +1 it's a hydroxyl. At −1 it was searched as H⁻ on metal, and separately as a hydroxyl beside two electrons that metals trap within 4.2 Å of the H, and a level takes the lower of those in each method unless it says otherwise. That second search mostly began by drawing two metals together as the O between them made way. It had no learned potential, hops or settling, so how fast its form arises is unknown, and charge 0 wasn't started from it. A hop moves an O or H by over 1.5 Å to another site, or changes what an H is bonded to. It keeps any trapped electrons at every minimum and saddle on its way, and in r²SCAN has a barrier back of at least 0.15 eV. Its barrier is r²SCAN's highest saddle over the start, with no zero-point energy or correction for images. Where it has several, those within 0.1 eV of that one were tested too, and some lower ones, as where its prefactor is large. Its rate adds the waiting time over any of them that lengthens the wait by a quarter or more in some method. An untested one may still be the slowest. A rate is along that one way, and counts no time in any minimum but the start. A hop's end may fall further. A single hop may be undone, so these aren't the activation energies of diffusion. Climbing-image nudged elastic bands (NEBs) ran towards the likeliest neighbouring minima. A saddle was sought at each hump, and any that converged was relaxed down both sides, until saddles, or NEBs with no hump, joined the two ends, or a few rounds had run. The lowest hops found are given, with each sort of end in turn. Rates are from harmonic transition-state theory with quantum modes and no thermal expansion, times Skodje and Truhlar's tunnelling factor for a parabolic barrier. A prefactor is one saddle's rate divided by exp(−barrier/kT), so it includes the zero-point energy, which the barrier leaves out. Every method's rate has r²SCAN's prefactor, in which any other mode within 15 cm⁻¹ of zero counts as 15. The modes are the whole cell's, at the lower cutoff. Structures and charges are r²SCAN's. In, Ga and Zn count as bonded to O within 2.65, 2.35 and 2.5 Å, and to H within 2.45, 2.2 and 2.25. A bond to O is broken or made if it passes that by 0.15 Å on both sides. Coordinates are in Å from the O, the vacant site, the H or the middle of two H.", "film's_making": "The film is modelled by 7 cubic, periodic and stoichiometric cells of 162 atoms, with no surface and no hydrogen of their own. A learned potential cooled each from a melt, at 10 K/ps from 1,900 to 700 K, at no pressure. 1 more of this film's cells was dropped for beginning to crystallise. r²SCAN relaxed the cells to zero pressure, though a cube keeps a shear stress of about 1 GPa, and aged them: it put a vacancy (neutral, and +2) or a proton at each O, or a hydride beside each metal atom, relaxed, undid that and relaxed again, and kept any form that was over 0.04 eV lower with no O–O or metal–metal bond. A wider search can still find lower ones. A sputtered or ALD film isn't made so, and its structure may differ.", "known_errors": "At 34 sites r²SCAN's search was repeated with twice the effort and another seed. Of their 50 lowest barriers, 37 stayed within 0.05 eV. The rest moved by a median of 24%, and three several-fold, mostly as the defect began in another form. At the full cutoff and with opposite finite differences, 12 hops' r²SCAN prefactors moved by 0.08 of a decade (root mean square; 20%), but the harmonic approximation itself wasn't tested. Converged again in cells eight times as large, in r²SCAN at the lower cutoff, 61 barriers moved by 0.10 eV (root mean square; 12% of their mean), and most where the defect rearranges the film widely. Nine more had saddles whose filled level lay over r²SCAN's conduction edge or within 0.3 eV of it, and at least four of those ionised. Even with their electrons kept at the defect, the nine fell by 25% on average (17% in HSE06 at those structures), and two by over 75%. At the same structures, 31 r²SCAN barriers differed in VASP by 0.05 eV (root mean square; 6%). Against the RPA at the same structures, 36 barriers of defects with H were on average 12% lower in r²SCAN, and 7 to 8% in HSE06 and DD-PBE0, while HISS's scattered by 12%. For 24 of bare vacancies, the root mean square difference was 5% in HSE06 and DD-PBE0, 10% in r²SCAN and 14% in HISS. ", "lab_check": "We found no measurement of single hops in a film, or of H⁻'s, so only H⁺'s long-range diffusion was tested. For H⁺ in crystalline In₂O₃, HSE06's diffusivity at 450 °C was 6 times the measured one, within our bar of 30 times, but its activation energy was 44% (0.21 eV) too high, which misses our bar of 25%. In amorphous InGaZnO₄, HSE06's diffusivity (a geometric mean of eight cells) was off from four measured ones by a factor of 12 (from the logarithms' root mean square), within the bar of 30, being about 12 times too low at 100 °C and 19 times too high at 400. Its activation energy was 54% (0.44 eV) over the slope through those four, which misses the bar of 25%, and the other methods' were 46 to 68% over. The search was widened after the first comparison, in which HSE06 had a factor of 14 and 61%. The four are from one study, by way of a later paper's figure, of films rich in H whose ratio we took to be 1:1:1, and don't lie on one line: deuterium's slope up to 200 °C is 0.89 eV, and H's from 300 °C is 1.29. In crystalline ZnO, where we set no bar as measured slopes disagree, HSE06's diffusivity at 300 °C was about 85 times two measured ones, which traps may lower. Models of films' anneals and transistors' drift that were built on like calculations have missed their tests against measurements.", "cell": {"atoms": "In30 Ga6 Zn36 O90", "side_Å": 12.78, "film's_density_g/cm³": 6.14}, "site": "cell 3, site 97, an O that was chosen at random, apart from its cell's others", "charges": [{"charge": "+1", "start": {"hydrogen_is": "a hydroxyl", "hydrogen": [{"nearest_O_Å": 1.001, "next_O_Å": 1.63, "between_those_O_Å": 2.63, "nearest_O's_metals": "Zn at 2.06 Å (4 O), Zn at 2.11 Å (4 O), In at 2.25 Å (6 O)", "Bader_charge_e": 0.61}]}, "search": "18 relaxations at neighbouring places, 38 NEBs and 46 saddles", "hops": [{"hop": "the proton moves to another O", "saddles_on_the_way": 4, "H_moves_Å": [3.21], "film's_change": {"furthest_move": "In by 1.34 Å", "move_over_0.5_Å": "2 In and 3 O", "bonds_broken": "4 In–O", "bonds_made": "2 In–O and 1 Zn–O"}, "saddle": {"its_unstable_mode_moves_most": "H", "hydrogen": [{"nearest_O_Å": 1.238, "next_O_Å": 1.26, "between_those_O_Å": 2.49, "nearest_O's_metals": "In at 2.10 Å (6 O), Zn at 2.10 Å (4 O), Zn at 2.12 Å (4 O)", "Bader_charge_e": 0.59}], "atoms_within_3.5_Å_of_the_moving_H_xyz": "H 0.00 0.00 0.00; O 1.24 0.00 0.01; O -1.25 0.18 -0.04; Zn -0.93 0.64 1.92; Zn 0.85 2.06 -0.14; In 1.37 -1.71 -1.19; Zn -1.40 0.71 -1.97; O 0.48 2.01 1.79; O 0.14 1.89 -1.99; O 0.93 -2.68 0.93; Zn -2.94 -1.00 0.33; O -0.19 -1.75 -2.67; O -0.87 -0.86 3.06; Zn 3.23 0.59 0.41", "imaginary_wavenumber_cm⁻¹": 1150}, "end": {"hydrogen_is": "a hydroxyl", "hydrogen": [{"nearest_O_Å": 0.973, "next_O_Å": 2.33, "between_those_O_Å": 2.94, "nearest_O's_metals": "Zn at 2.05 Å (4 O), Zn at 2.08 Å (5 O), Zn at 2.09 Å (5 O)", "Bader_charge_e": 0.58}]}, "end_over_the_start_eV": {"r²SCAN": 0.8, "HSE06": 0.84, "DD-PBE0": 0.84, "HISS": 0.88, "HSE06, relaxed": 0.82}, "barrier_eV": {"r²SCAN": 1.25, "HSE06": 1.36, "DD-PBE0": 1.37, "HISS": 1.54, "HSE06, relaxed": 1.36}, "barrier's_range_across_methods": {"eV": 0.3, "percent_of_their_mean": 21}, "zero-point_change_eV": -0.17, "rates": {"100 °C": {"prefactor_THz": 23000.0, "log10_of_the_rate_per_second": {"r²SCAN": -0.5, "HSE06": -2.0, "DD-PBE0": -2.2, "HISS": -4.5, "HSE06, relaxed": -2.1}, "range_in_decades": 4.0, "H's_rate_over_D's": 6.1}, "250 °C": {"prefactor_THz": 4300.0, "log10_of_the_rate_per_second": {"r²SCAN": 3.6, "HSE06": 2.5, "DD-PBE0": 2.4, "HISS": 0.8, "HSE06, relaxed": 2.5}, "range_in_decades": 2.8, "H's_rate_over_D's": 3.2}, "400 °C": {"prefactor_THz": 2000.0, "log10_of_the_rate_per_second": {"r²SCAN": 6.0, "HSE06": 5.1, "DD-PBE0": 5.0, "HISS": 3.7, "HSE06, relaxed": 5.1}, "range_in_decades": 2.2, "H's_rate_over_D's": 2.4}}, "notes": ["Its prefactor is unusually large, as the modes are much softer at the saddle. The harmonic rate may be too high, or another of its saddles may limit it."]}, {"hop": "the proton moves to another O", "saddles_on_the_way": 1, "H_moves_Å": [2.02], "film's_change": {"furthest_move": "O by 0.58 Å", "move_over_0.5_Å": "1 O", "bonds_broken": "1 In–O"}, "saddle": {"its_unstable_mode_moves_most": "H", "hydrogen": [{"nearest_O_Å": 1.192, "next_O_Å": 1.34, "between_those_O_Å": 2.53, "nearest_O's_metals": "Ga at 1.89 Å (4 O), Zn at 2.04 Å (4 O), Zn at 2.04 Å (4 O)", "Bader_charge_e": 0.6}], "atoms_within_3.5_Å_of_the_moving_H_xyz": "H 0.00 0.00 0.00; O 0.86 -0.68 -0.48; O -0.89 0.84 0.56; Zn 1.25 0.89 -1.72; Zn 0.80 1.75 1.28; O 1.32 -0.02 2.07; Ga 2.04 -1.21 0.89; In -2.53 -0.55 0.24; O -0.54 1.15 -2.29; Zn 0.20 -2.42 -1.30; O 1.62 2.27 -0.41; O -1.60 -2.54 -0.58; O -1.77 -1.50 2.06; Zn -1.61 2.79 0.52; In -0.17 -0.98 3.13", "imaginary_wavenumber_cm⁻¹": 1037}, "end": {"hydrogen_is": "a hydroxyl", "hydrogen": [{"nearest_O_Å": 0.978, "next_O_Å": 2.39, "between_those_O_Å": 3.33, "nearest_O's_metals": "Ga at 1.92 Å (4 O), Zn at 2.11 Å (4 O), Zn at 2.12 Å (4 O)", "Bader_charge_e": 0.59}]}, "end_over_the_start_eV": {"r²SCAN": 1.0, "HSE06": 1.03, "DD-PBE0": 1.03, "HISS": 1.01}, "barrier_eV": {"r²SCAN": 1.28, "HSE06": 1.36, "DD-PBE0": 1.37, "HISS": 1.46, "HSE06, relaxed": 1.36}, "barrier's_range_across_methods": {"eV": 0.18, "percent_of_their_mean": 13}, "zero-point_change_eV": -0.14, "rates": {"100 °C": {"prefactor_THz": 2600.0, "log10_of_the_rate_per_second": {"r²SCAN": -1.9, "HSE06": -3.0, "DD-PBE0": -3.1, "HISS": -4.3, "HSE06, relaxed": -2.9}, "range_in_decades": 2.4, "H's_rate_over_D's": 4.8}, "250 °C": {"prefactor_THz": 700.0, "log10_of_the_rate_per_second": {"r²SCAN": 2.5, "HSE06": 1.7, "DD-PBE0": 1.6, "HISS": 0.8, "HSE06, relaxed": 1.7}, "range_in_decades": 1.7, "H's_rate_over_D's": 2.9}, "400 °C": {"prefactor_THz": 370.0, "log10_of_the_rate_per_second": {"r²SCAN": 5.0, "HSE06": 4.4, "DD-PBE0": 4.3, "HISS": 3.6, "HSE06, relaxed": 4.4}, "range_in_decades": 1.3, "H's_rate_over_D's": 2.3}}, "notes": ["At the end, relaxing in HSE06 led to another structure, with a move of 0.6 Å, so that has no value."]}, {"hop": "the proton moves to another O", "saddles_on_the_way": 3, "H_moves_Å": [2.72], "film's_change": {"furthest_move": "In by 1.56 Å", "move_over_0.5_Å": "1 In and 2 O", "bonds_broken": "4 In–O", "bonds_made": "5 In–O"}, "saddle": {"its_unstable_mode_moves_most": "In", "hydrogen": [{"nearest_O_Å": 1.014, "next_O_Å": 1.6, "between_those_O_Å": 2.51, "nearest_O's_metals": "In at 2.05 Å (5 O), In at 2.24 Å (5 O), In at 2.55 Å (5 O)", "Bader_charge_e": 0.61}], "moving_O's_metals": "Zn at 1.95 Å (4 O), Zn at 1.95 Å (4 O), Zn at 1.97 Å (4 O)", "atoms_within_3.5_Å_of_the_moving_O_xyz": "O 0.00 0.00 0.00; Zn -0.07 0.74 -1.80; Zn -1.76 -0.77 0.34; Zn 0.48 0.59 1.82; In 2.16 -1.48 -0.89; In -1.55 2.50 0.26; O 2.94 0.01 0.30; O 1.55 1.82 -1.83; Zn 2.35 1.89 0.00; O -2.86 0.94 0.24; O -1.99 -1.97 -1.19; H 2.58 -1.13 1.37; O -0.90 2.03 2.38; O 1.02 -1.76 -2.55; O 0.50 -0.81 3.12; O -1.17 2.44 -1.84; O 1.87 1.99 1.91; Zn -0.95 -1.56 -2.85; O 0.27 -3.35 0.58; O -2.35 -1.15 2.27", "imaginary_wavenumber_cm⁻¹": 58}, "end": {"hydrogen_is": "a hydroxyl", "hydrogen": [{"nearest_O_Å": 1.02, "next_O_Å": 1.58, "between_those_O_Å": 2.56, "nearest_O's_metals": "In at 2.03 Å (5 O), In at 2.27 Å (5 O), In at 2.59 Å (6 O)", "Bader_charge_e": 0.62}]}, "end_over_the_start_eV": {"r²SCAN": 1.14, "HSE06": 1.15, "DD-PBE0": 1.15, "HISS": 1.17, "HSE06, relaxed": 1.16}, "barrier_eV": {"r²SCAN": 1.31, "HSE06": 1.33, "DD-PBE0": 1.33, "HISS": 1.35, "HSE06, relaxed": 1.32}, "barrier's_range_across_methods": {"eV": 0.04, "percent_of_their_mean": 3}, "zero-point_change_eV": -0.01, "rates": {"100 °C": {"prefactor_THz": 9.0, "log10_of_the_rate_per_second": {"r²SCAN": -4.7, "HSE06": -5.0, "DD-PBE0": -5.0, "HISS": -5.3, "HSE06, relaxed": -4.9}, "range_in_decades": 0.6, "H's_rate_over_D's": 1.2}, "250 °C": {"prefactor_THz": 8.4, "log10_of_the_rate_per_second": {"r²SCAN": 0.3, "HSE06": 0.1, "DD-PBE0": 0.1, "HISS": -0.1, "HSE06, relaxed": 0.2}, "range_in_decades": 0.4, "H's_rate_over_D's": 1.1}, "400 °C": {"prefactor_THz": 7.9, "log10_of_the_rate_per_second": {"r²SCAN": 3.1, "HSE06": 3.0, "DD-PBE0": 2.9, "HISS": 2.8, "HSE06, relaxed": 3.0}, "range_in_decades": 0.3, "H's_rate_over_D's": 1.1}}}]}, {"charge": "−1", "start": {"hydrogen_is": "H on metal", "hydrogen": [{"nearest_O_Å": 2.525, "its_metals": "In at 1.87 Å (5 O), In at 1.90 Å (5 O)", "Bader_charge_e": -0.47}]}, "search": "22 relaxations at neighbouring places, 15 NEBs and 20 saddles", "ionising": "It can give electrons to the conduction band, as it becomes a hydroxyl. In r²SCAN the lowest such way found has its top 0.97 eV over the start. That is only an upper bound, and has no rate, since the band lies well over its true edge at this k-point.", "hops": [{"hop": "H moves among the metals", "saddles_on_the_way": 3, "at_the_highest": "a rearrangement on the way", "H_moves_Å": [2.86], "film's_change": {"furthest_move": "O by 1.55 Å", "move_over_0.5_Å": "6 O, 2 In and 1 Zn", "bonds_broken": "3 In–O and 3 Zn–O", "bonds_made": "5 In–O and 3 Zn–O"}, "saddle": {"its_unstable_mode_moves_most": "O", "hydrogen": [{"nearest_O_Å": 2.379, "its_metals": "In at 1.87 Å (5 O), In at 1.90 Å (5 O)", "Bader_charge_e": -0.46}], "moving_O's_metals": "Zn at 1.84 Å (4 O), In at 2.11 Å (5 O)", "atoms_within_3.5_Å_of_the_moving_O_xyz": "O 0.00 0.00 0.00; Zn 1.33 0.97 -0.83; In -1.06 -0.30 1.81; In 2.26 -1.14 1.03; Zn -1.94 0.93 -1.71; H -2.61 0.37 1.02; O 0.54 -1.78 2.13; O -1.99 -2.03 0.99; O 2.89 -0.48 -0.94; O -1.54 -0.87 -2.64; Zn -2.49 -1.67 -1.04; O -0.89 1.83 2.47; In -0.21 -3.17 0.59; O 1.18 1.54 -2.71; O 2.45 0.69 2.19; O 1.80 -2.93 -0.16; Zn 0.13 -0.10 -3.44", "imaginary_wavenumber_cm⁻¹": 146}, "end": {"hydrogen_is": "H on metal", "hydrogen": [{"nearest_O_Å": 2.403, "its_metals": "Zn at 1.72 Å (3 O), Zn at 1.73 Å (4 O), In at 2.32 Å (5 O)", "Bader_charge_e": -0.47}]}, "end_over_the_start_eV": {"r²SCAN": 0.22, "HSE06": 0.11, "DD-PBE0": 0.1, "HISS": -0.1, "HSE06, relaxed": 0.13}, "barrier_eV": {"r²SCAN": 0.75, "HSE06": 0.71, "DD-PBE0": 0.7, "HISS": 0.65, "HSE06, relaxed": 0.7}, "barrier's_range_across_methods": {"eV": 0.1, "percent_of_their_mean": 14}, "zero-point_change_eV": 0.04, "other_saddles_that_slow_it": [{"over_r²SCAN's_highest_eV": {"r²SCAN": -0.11, "HSE06": -0.16, "DD-PBE0": -0.16, "HISS": -0.2}, "imaginary_wavenumber_cm⁻¹": 71, "zero-point_change_eV": 0.03, "prefactor_THz": {"100 °C": 0.053, "250 °C": 0.052, "400 °C": 0.051}}], "rates": {"100 °C": {"prefactor_THz": 0.078, "log10_of_the_rate_per_second": {"r²SCAN": 0.8, "HSE06": 1.3, "DD-PBE0": 1.4, "HISS": 2.2, "HSE06, relaxed": 1.4}, "range_in_decades": 1.4, "H's_rate_over_D's": 1.0}, "250 °C": {"prefactor_THz": 0.09, "log10_of_the_rate_per_second": {"r²SCAN": 3.7, "HSE06": 4.1, "DD-PBE0": 4.1, "HISS": 4.7, "HSE06, relaxed": 4.2}, "range_in_decades": 1.0, "H's_rate_over_D's": 1.0}, "400 °C": {"prefactor_THz": 0.096, "log10_of_the_rate_per_second": {"r²SCAN": 5.3, "HSE06": 5.6, "DD-PBE0": 5.7, "HISS": 6.1, "HSE06, relaxed": 5.7}, "range_in_decades": 0.8, "H's_rate_over_D's": 1.0}}, "notes": ["Its rates, and H's over D's (in r²SCAN), count the other saddle given too, while the barrier and the prefactor beside them are those of r²SCAN's highest alone. A height over it is from single points at both saddles, as the search left them, with spin tested only at a narrow gap. Relaxed HSE06 takes HSE06's."]}, {"hop": "H moves among the metals", "saddles_on_the_way": 2, "H_moves_Å": [3.1], "film's_change": {"furthest_move": "O by 1.87 Å", "move_over_0.5_Å": "1 O and 1 In", "bonds_broken": "2 In–O and 1 Zn–O", "bonds_made": "3 In–O"}, "saddle": {"its_unstable_mode_moves_most": "H", "hydrogen": [{"nearest_O_Å": 2.331, "its_metals": "In at 1.94 Å (5 O), In at 2.33 Å (5 O), In at 2.35 Å (5 O)", "Bader_charge_e": -0.44}], "atoms_within_3.5_Å_of_the_moving_H_xyz": "H 0.00 0.00 0.00; In 0.45 1.46 1.18; In -1.30 0.64 -1.82; O -0.14 2.18 -0.81; O 1.70 -0.31 1.57; O -1.98 -1.06 -0.66; In 2.25 -0.37 -0.57; O 1.30 -1.92 -1.59; O 2.40 1.69 0.05; In -0.73 -2.71 -1.02; Zn -2.52 -1.20 1.25; O -0.25 -2.87 1.07; In 0.76 -1.94 2.63", "imaginary_wavenumber_cm⁻¹": 384}, "end": {"hydrogen_is": "H on metal", "hydrogen": [{"nearest_O_Å": 2.617, "its_metals": "In at 1.81 Å (5 O), Zn at 2.07 Å (4 O)", "Bader_charge_e": -0.42}]}, "end_over_the_start_eV": {"r²SCAN": -0.02, "HSE06": -0.08, "DD-PBE0": -0.08, "HISS": -0.17, "HSE06, relaxed": -0.08}, "barrier_eV": {"r²SCAN": 0.97, "HSE06": 0.94, "DD-PBE0": 0.94, "HISS": 0.99, "HSE06, relaxed": 0.95}, "barrier's_range_across_methods": {"eV": 0.05, "percent_of_their_mean": 5}, "zero-point_change_eV": -0.03, "rates": {"100 °C": {"prefactor_THz": 2.5, "log10_of_the_rate_per_second": {"r²SCAN": -0.7, "HSE06": -0.3, "DD-PBE0": -0.3, "HISS": -0.9, "HSE06, relaxed": -0.4}, "range_in_decades": 0.6, "H's_rate_over_D's": 1.7}, "250 °C": {"prefactor_THz": 1.9, "log10_of_the_rate_per_second": {"r²SCAN": 2.9, "HSE06": 3.2, "DD-PBE0": 3.2, "HISS": 2.8, "HSE06, relaxed": 3.1}, "range_in_decades": 0.5, "H's_rate_over_D's": 1.5}, "400 °C": {"prefactor_THz": 1.7, "log10_of_the_rate_per_second": {"r²SCAN": 5.0, "HSE06": 5.2, "DD-PBE0": 5.2, "HISS": 4.8, "HSE06, relaxed": 5.1}, "range_in_decades": 0.4, "H's_rate_over_D's": 1.4}}}]}], "note_on_the_runs": "A run of rough relaxations has up to four, with the time of all and the steps of the longest.", "run_times": ["rough r²SCAN relaxations of a search, in our DFT code, 12 runs (163 atoms): 161 to 592 s each on 8 vCPUs (AMD EPYC).", "rough r²SCAN bands, with their saddles and descents, in our DFT code, 53 runs (163 atoms): 142 to 2,212 s each on 8 vCPUs (AMD EPYC, Intel Xeon).", "r²SCAN saddle search and single point, in our DFT code, 6 runs (163 atoms): 277 to 631 s each on 8 vCPUs (AMD EPYC).", "single points in HSE06, DD-PBE0, HISS, with the search for lower states, in our DFT code, 10 runs (163 atoms): 36 to 43 s each on one H200.", "HSE06 saddle search and single point, in our DFT code, 5 runs (163 atoms): 26 to 29 s each on one H200.", "r²SCAN relaxation and single point, in our DFT code, 5 runs (163 atoms): 224 to 293 s each on 8 vCPUs (AMD EPYC).", "HSE06 relaxation and single point, in our DFT code, 5 runs (163 atoms): 21 to 33 s each on one H200.", "the whole cell's rough r²SCAN force constants, by finite differences, in our DFT code, 7 runs (163 atoms): 163 to 190 s each on one H200.", "the whole cell's rough r²SCAN force constants, by finite differences, in our DFT code (163 atoms): 215 s on one H100.", "single points in r²SCAN, HSE06, DD-PBE0, HISS, with the search for lower states, in our DFT code, 2 runs (163 atoms): 40 to 47 s each on one H100."]}